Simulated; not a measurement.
{"formula": "CeIr3", "space_group": "R-3m", "property": "Mössbauer parameters", "of": {"nucleus": "193Ir"}, "method": {"name": "r²SCAN", "program": "dft", "known_error": "These runs use the DFT code's usual PAW data, as the ground state did."}, "notes": ["The hyperfine field rests on the calculated magnetic order, leaves out its orbital and dipolar parts, which can be as large, and isn't given as a value. It has hardly been tested at this nucleus, and may be several times off.", "Spin–orbit coupling is left out, which can move the gradients at and beside Ce and Ir. In our tests it moved some heavy elements' by next to nothing, and Bi's in Bi₂Se₃ by over half.", "The gradients are those of the magnetic state, whose order, uneven filling of the orbitals or slight distortion can give a site a gradient or an asymmetry that the structure's symmetry forbids.", "The remaining notes are on the crystal's structure and ground state.", "r²SCAN leaves the 4f electron of trivalent Ce at the Fermi level, which can make an insulator a metal. A partly filled 4f shell has several states in r²SCAN, and a calculation can end in one that is up to 0.1 eV per atom above the lowest."], "caution": "The crystal's structure or ground state is in some doubt; see the notes after the results.", "values": {"sites": {"Ir1": {"isomer_shift_mm_per_s": 1.11, "quadrupole_splitting_mm_per_s": -3.57, "Vzz_1e21_V_per_m2": -23.2, "asymmetry": 0, "Vzz_axis": "along c", "contact_hyperfine_field_T": null}, "Ir2": {"isomer_shift_mm_per_s": 0.7, "quadrupole_splitting_mm_per_s": -2.56, "Vzz_1e21_V_per_m2": -16.6, "asymmetry": 0, "Vzz_axis": "along c", "contact_hyperfine_field_T": null}, "Ir3": {"isomer_shift_mm_per_s": 1.17, "quadrupole_splitting_mm_per_s": -3.57, "Vzz_1e21_V_per_m2": -21.7, "asymmetry": 0.63, "Vzz_axis": "at 33° to its shortest bond (to Ir)", "contact_hyperfine_field_T": null}}, "mean_isomer_shift_mm_per_s": 1.06}, "structure": {"cell": {"a": 5.291, "c": 26.413}, "sites": [["Ce", "3a", 0, 0, 0], ["Ce", "6c", 0, 0, 0.1384], ["Ir", "3b", 0, 0, 0.5], ["Ir", "6c", 0, 0, 0.3333], ["Ir", "18h", 0.1663, 0.8337, 0.2511]], "relaxed_in": "r²SCAN", "starting_structure": "a measured one from the Crystallography Open Database"}, "ground_state": {"method": "r²SCAN", "program": "dft", "energy_above_hull_meV_per_atom": 0, "magnetic_order": "ferromagnetic", "kind_of_order_is_decided_in_this_method": false}, "notes_on_the_results": {"notes": ["The parameters are for atoms at rest. Velocities are for the γ ray of 73 keV. The splitting has the sign of eQVzz, for the ground level's tabulated quadrupole moment Q of +751 mb (Stone, IAEA, INDC(NDS)-0833, 2021). A site's number counts its element's sites in the structure's order.", "At Ir1 the calculation gives a contact hyperfine field of +0.3 T, counted as positive along the crystal's net spin moment.", "At Ir2 the calculation gives a contact hyperfine field of +7.5 T, counted as positive along the crystal's net spin moment.", "At Ir3 the calculation gives a contact hyperfine field of −0.3 T, counted as positive along the crystal's net spin moment.", "By Löwdin's projections in the DFT code, Ir1's d orbitals hold 7.91 electrons, and dxy + dx²−y² − (dxz + dyz)/2 − dz² is +0.21, with z along the axis of Vzz; Ir2's d orbitals hold 7.91 electrons, and dxy + dx²−y² − (dxz + dyz)/2 − dz² is +0.30, with z along the axis of Vzz; Ir3's d orbitals hold 7.89 electrons, and dxy + dx²−y² − (dxz + dyz)/2 − dz² is +0.18, with z along the axis of Vzz. These counts move charge from anions to cations, so they compare only between sites with like neighbours, and to about 0.03 electron. A positive imbalance makes Vzz more positive, but uneven p orbitals, which aren't counted, often outweigh it.", "The isomer shift is against Ir metal, from the density at the nucleus by a straight line that is fitted to the measured shifts of 7 sites. So few sites make the known error itself unsure, and five of them are complex ions, which we calculated in salts of our own choice.", "The remaining notes are on the crystal's structure and ground state.", "The magnetic order is undecided, since the lowest states are too close to rank with confidence. DFT often gives a metal weak moments that the real one lacks, so this one's may not be real."]}, "run_times": {"this_property": ["r²SCAN single point with electric field gradients (12 atoms, 864 k-points, spin-polarised): 66 s on 16 vCPUs (Intel Xeon).", "r²SCAN single point with electric field gradients on a coarser k-mesh as a check (12 atoms, 500 k-points, spin-polarised): 2.5 min on 4 vCPUs (Intel Xeon).", "r²SCAN single point (12 atoms, 512 k-points, spin-polarised): 77 s on 16 vCPUs (AMD EPYC).", "Together these used 48 vCPU-minutes."]}}